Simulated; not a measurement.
{"formula": "Rb2TeI6", "space_group": "Fm-3m", "property": "the gap in a hybrid whose exact exchange follows the crystal's screening at every distance", "method": {"name": "a range-separated dielectric-dependent hybrid, starting from the crystal as relaxed in r²SCAN+rVV10", "program": "dft", "run_in": "DD-RSH-CAM with spin–orbit coupling", "in_general": "DD-RSH-CAM (Chen et al., 2018, Phys. Rev. Materials 2, 073803) has full exact exchange at short range, and at long range a share 1/ε∞, by r²SCAN. Elements beyond Ni bring spin–orbit coupling, except beside some lanthanides. Zero-point motion is omitted. On 37 semiconductors without O or Cu, at measured cells, its mean error was 0.16 eV, and plain HSE06's 0.22. Many oxides' gaps are 0.5 to 1 eV too wide. The DFT code gives the permittivity, the screening and the levels. Our own scripts fit the range, and find the band edges, taking levels between the k-mesh's points from a like hybrid of shorter range."}, "notes": ["The share at long range is the inverse of the electronic permittivity, which by perturbation theory in r²SCAN is 5.29."], "structure": {"cell": {"a": 11.579}, "sites": [["Rb", "8c", 0.25, 0.25, 0.25], ["Te", "4a", 0, 0, 0], ["I", "24e", 0.2535, 0, 0]], "relaxed_in": "r²SCAN+rVV10", "starting_structure": "a calculated one from the Materials Cloud three-dimensional crystals database, as copied in the data set Massive Atomic Diversity"}, "values": {"band_gap_by_DD-RSH-CAM_in_eV": 2.04, "excess_of_the_least_direct_gap_over_the_band_gap_by_DD-RSH-CAM_in_eV": 0.3, "electronic_permittivity_by_r²SCAN": 5.29, "inverse_range_of_the_screening_in_Å⁻¹": 1.09}, "notes_on_the_results": {"notes": ["The DFT code calculated the crystal as relaxed in r²SCAN+rVV10, with no atom moved, and made its orbitals self-consistent in the dielectric-dependent hybrid DD-RSH-CAM. Here its share of exact exchange falls from 100% at short range to 18.9% at long range, and the rest is PBE's. The share is half way down when two electrons are 0.44 Å apart.", "The inverse range, μ = 1.09 Å⁻¹, is fitted to the screening, as calculated at 1638 wavevectors in the random-phase approximation on r²SCAN's bands.", "Band gap in DD-RSH-CAM, with spin–orbit coupling: 2.04 eV, indirect, from W to L. The least direct gap is 2.34 eV, at L. Without the coupling the band gap is 2.18 eV. The change that the coupling makes was found on a coarser k-mesh."]}, "run_times": {"this_calculation": ["r²SCAN DFPT permittivity and Born charges with their ground state (9 atoms, 4×4×4 k-mesh, further k-points of its own for the field's response): 15 s on 16 vCPUs (AMD EPYC).", "RPA@r²SCAN dielectric matrix at one q-point with its ground state (9 atoms, 1 k-point, 1,619 empty bands, 150 eV screening cutoff): 65 s on 16 vCPUs (Intel Xeon).", "DD-RSH-CAM single point, 2 runs (9 atoms): 23 s (3×3×3 k-mesh) and 76 s (4×4×4 k-mesh) on 16 vCPUs (AMD EPYC).", "r²SCAN+SOC single point with band energies (9 atoms, 16 k-points, with a search for the band edges over many further k-points): 8 s on 16 vCPUs (AMD EPYC).", "DD-RSH-CAM's screened stand-in single point with band energies (9 atoms, 3×3×3 k-mesh, bands at 3 k-points): 40 s on 16 vCPUs (AMD EPYC).", "DD-RSH-CAM+SOC single point (9 atoms, 3×3×3 k-mesh): 3.0 min on 16 vCPUs (AMD EPYC).", "DD-RSH-CAM's screened stand-in+SOC single point with band energies (9 atoms, 3×3×3 k-mesh, bands at 2 k-points): 2.5 min on 32 vCPUs (AMD EPYC).", "Together these used 3.2 vCPU-hours."]}}